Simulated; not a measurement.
{"film": "amorphous InGaZnO₄ (cooled at 3 K/ps)", "defect": "one F in place of an O", "method": "Plane-wave PAW DFT in our DFT code, at the one k-point (¼, ¼, ¼) and at the film's own fixed lattice. r²SCAN found the structures, with the middle of a smooth cutoff at 330 eV in the searches and then at 540 eV. HSE06, DD-PBE0 and HISS are single points at those structures, at 510 eV. DD-PBE0 has 1/ε∞ = 0.275 of exact exchange, by the film's calculated ε∞, and HISS is a double range-separated hybrid. An even number of electrons was relaxed without spin, and then tested for a lower magnetic state in r²SCAN, but not in the hybrids. \"HSE06, relaxed\" is no single point, but has each structure converged again in HSE06. At each charge DFT relaxed starting structures about the site. Where a first round of those gave a form of the wanted sort, with an even number of electrons, a learned potential proposed more. The lowest form of that sort was taken, which needn't be the lowest in the cell. Where hops were searched, it then settled, step by step, into any lower minimum that it reaches with its charge kept, either over less than 0.2 eV or, if that minimum is no hop away, by a way no higher than its lowest hop. The film wasn't annealed about it. At +1 it's the ion F⁻ at the chosen O's site, or within 2.5 Å of it. At −1, r²SCAN searched for a form that traps two further electrons on metals, of which one lies within 4.2 Å of that site or of the ion. Where there is none, or the level (+1/−1) lies over the conduction edge, it's a shallow donor as far as this search shows, and any such trap is at most metastable. Its starts had the ion at or beside its site, so that form and level are for an ion that has had no time to diffuse away. Parting into a neutral vacancy and a distant ion is often lower, and is estimated apart, where both were calculated. That adds the vacancy's formation energy to that of the added ion that is its cell's lowest in r²SCAN, with no interaction or barrier. Charge 0 wasn't searched, since all three traps of one electron that we tested gave it to the band in a larger cell. A formation energy has the Fermi level at the same method's conduction edge, counts F from ½F₂ and O from ½O₂ at rest, and has Kumagai and Oba's correction for a charge's images. A level (q/q′) is the Fermi level at which those charges' lowest forms tie. Unless they say otherwise, levels are counted from the same method's conduction edge in the perfect cell, with its atoms at rest, so a positive one is in the band. The valence edge is that cell's highest filled level, and a level under it means that the holes would rather be in the band. Two charges' forms may lie at different places, and what is calculated from both then includes the energy of that move. A site that has no such form, as one that traps nothing, has no value. Two sites that lead to one form count once. Each quantity is over the sites that have it in all the methods shown, if there are at least four, and a method that lacks over a fifth of its sites isn't shown. Any groups are by the metals about the defect's anion, or for a level or a filling about the O that was taken out.", "film's_making": "The film is modelled by 8 cubic, periodic and stoichiometric cells of 168 atoms, with no surface and no hydrogen of their own. A learned potential cooled each from a melt, at 3 K/ps from 1,900 to 700 K, at no pressure. r²SCAN relaxed the cells to zero pressure, though a cube keeps a shear stress of about 1 GPa, and aged them: it put a vacancy (neutral, and +2) or a proton at each O, or a hydride beside each metal atom, relaxed, undid that and relaxed again, and kept any form that was over 0.04 eV lower with no O–O or metal–metal bond. A wider search can still find lower ones. A sputtered or ALD film isn't made so, and its structure may differ.", "known_errors": {"levels": "At 30 sites of ten such defects in three compositions, r²SCAN's search was repeated with up to twice the starts and other random shakes. Of their 55 forms, 51 kept their energy within 0.05 eV. The other four differed by 0.3 to 0.5 eV (20 to 35% of r²SCAN's mean gap), two each way, so a search can miss a lower form. The two that fell were among the five traps beside F or Cl, so the level (+1/−1) may well be too high, there by 0.15 eV. In cells four times as large, relaxed again in r²SCAN at the lower cutoff and with no new search, 55 formation energies moved by 0.13 eV, and 39 levels by 0.12 (root mean squares; both about 9% of that gap). Those of charged added O, of two holes and of two trapped electrons moved by up to 0.5. At the same structures, 16 r²SCAN levels differed in VASP by 0.04 eV, and 47 formation energies by 0.08 (root mean squares; 3 and 6% of that gap). From each method's conduction edge, 27 two-electron levels of added O, and of N, F or Cl in an O's place, lay on average 0.60 eV higher in r²SCAN than in the RPA with G₀W₀'s edge, and 0.42 higher in HSE06 (20 and 14% of G₀W₀'s gap). DD-PBE0's and HISS's differed from the RPA's by 2 and 4% of it (root mean squares)."}, "lab_check": {"levels": "No energy or level of this defect in an amorphous film was compared with a measurement, so those and their trends with composition are unchecked. In crystals, the enthalpies of making ZnF₂ and GaF₃ from their metals' oxides and F₂, with O₂ given off, were compared with measured ones, at 298 K and with r²SCAN's harmonic modes. HSE06's were 2.5% off (0.05 eV for each F; a root mean square), within our bar of 0.2 eV, r²SCAN's and DD-PBE0's 3%, and HISS's 6%. In crystalline In₂O₃ and ZnO, r²SCAN's search found no form that traps further electrons. That agrees with measured films of In₂O₃ and (Mg,Zn)O, in which F is a shallow donor, though most of their F gives no carrier. HSE06's gap of amorphous InGaZnO₄ is 21% under measured ones, and DD-PBE0's and HISS's are 8 to 9% over."}, "density_g/cm³": 5.88, "sites": "16 in 8 cells, each an O that was chosen at random, apart from its cell's others", "of_which_had_their_hops_searched,_and_so_could_settle_lower": 16, "mean_gap_eV": {"r²SCAN": 1.47, "HSE06": 2.59, "DD-PBE0": 3.54, "HISS": 3.52, "HSE06, relaxed": 2.65}, "sites_with_a_form_from_r²SCAN's_search,_by_charge": {"+1": 16, "−1": 15}, "sites_with_no_trap_for_further_electrons_at_the_defect_in_r²SCAN,_which_alone_searched_them": 1, "sites_with_both_even_charges,_by_the_stablest_at_the_conduction_edge": {"r²SCAN": {"+1": 15}, "HSE06": {"+1": 15}, "DD-PBE0": {"+1": 14, "−1": 1}, "HISS": {"+1": 15}, "HSE06, relaxed": {"+1": 15}}, "the level (+1/−1) from the conduction edge, in eV": {"sites": 15, "mean": {"r²SCAN": 0.94, "HSE06": 0.74, "DD-PBE0": 0.35, "HISS": 0.45, "HSE06, relaxed": 0.71}, "standard_deviation": {"r²SCAN": 0.24, "HSE06": 0.23, "DD-PBE0": 0.23, "HISS": 0.23, "HSE06, relaxed": 0.24}, "least": {"r²SCAN": 0.53, "HSE06": 0.31, "DD-PBE0": -0.08, "HISS": 0.05, "HSE06, relaxed": 0.27}, "most": {"r²SCAN": 1.44, "HSE06": 1.22, "DD-PBE0": 0.83, "HISS": 0.92, "HSE06, relaxed": 1.2}, "note": "It leaves out the 1 at which r²SCAN found no trap. At 6 of the 15 the trap is shallow in r²SCAN, and a larger cell may not hold it."}, "the formation energy at charge +1, in eV": {"sites": 16, "mean": {"r²SCAN": -1.0, "HSE06": -0.76, "DD-PBE0": -0.37, "HISS": -0.39, "HSE06, relaxed": -0.72}, "standard_deviation": {"r²SCAN": 0.44, "HSE06": 0.43, "DD-PBE0": 0.43, "HISS": 0.43, "HSE06, relaxed": 0.43}, "least": {"r²SCAN": -1.57, "HSE06": -1.32, "DD-PBE0": -0.93, "HISS": -0.92, "HSE06, relaxed": -1.29}, "most": {"r²SCAN": -0.11, "HSE06": 0.12, "DD-PBE0": 0.51, "HISS": 0.49, "HSE06, relaxed": 0.15}, "note": "At 1 of the 16 sites r²SCAN found no trap for further electrons at the defect."}, "the formation energy at charge −1, in eV": {"sites": 15, "mean": {"r²SCAN": 0.84, "HSE06": 0.68, "DD-PBE0": 0.29, "HISS": 0.47, "HSE06, relaxed": 0.65}, "standard_deviation": {"r²SCAN": 0.59, "HSE06": 0.58, "DD-PBE0": 0.58, "HISS": 0.57, "HSE06, relaxed": 0.58}, "least": {"r²SCAN": -0.26, "HSE06": -0.3, "DD-PBE0": -0.67, "HISS": -0.46, "HSE06, relaxed": -0.31}, "most": {"r²SCAN": 1.88, "HSE06": 1.8, "DD-PBE0": 1.43, "HISS": 1.66, "HSE06, relaxed": 1.76}, "note": "At 1 of the 16 sites r²SCAN found no trap for further electrons at the defect. At 6 of the 15 the trap is shallow in r²SCAN, and a larger cell may not hold it."}, "the Fermi level at which the ion at charge +1 would take two electrons and part into a neutral vacancy and a distant ion, from the conduction edge, in eV": {"sites": 16, "mean": {"r²SCAN": 0.8, "HSE06": 0.63, "DD-PBE0": 0.24, "HISS": 0.35, "HSE06, relaxed": 0.59}, "standard_deviation": {"r²SCAN": 0.19, "HSE06": 0.2, "DD-PBE0": 0.21, "HISS": 0.21, "HSE06, relaxed": 0.2}, "least": {"r²SCAN": 0.48, "HSE06": 0.27, "DD-PBE0": -0.13, "HISS": -0.1, "HSE06, relaxed": 0.24}, "most": {"r²SCAN": 1.07, "HSE06": 0.95, "DD-PBE0": 0.54, "HISS": 0.63, "HSE06, relaxed": 0.92}, "note": "At 2 of the 16 the vacancy is shallow in r²SCAN."}, "the energy of filling the same site's vacancy from ½F₂, from charge 0 to +1, with electrons at the conduction edge, in eV": {"sites": 16, "mean": {"r²SCAN": -4.79, "HSE06": -4.39, "DD-PBE0": -4.06, "HISS": -4.47, "HSE06, relaxed": -4.34}, "standard_deviation": {"r²SCAN": 0.41, "HSE06": 0.43, "DD-PBE0": 0.43, "HISS": 0.44, "HSE06, relaxed": 0.42}, "least": {"r²SCAN": -5.52, "HSE06": -5.02, "DD-PBE0": -4.7, "HISS": -5.11, "HSE06, relaxed": -4.96}, "most": {"r²SCAN": -4.08, "HSE06": -3.66, "DD-PBE0": -3.34, "HISS": -3.72, "HSE06, relaxed": -3.63}}, "the energy of filling the same site's vacancy from ½F₂, from charge +2 to +1, with electrons at the conduction edge, in eV": {"sites": 14, "mean": {"r²SCAN": -4.66, "HSE06": -4.66, "DD-PBE0": -5.12, "HISS": -5.39, "HSE06, relaxed": -4.68}, "standard_deviation": {"r²SCAN": 0.59, "HSE06": 0.66, "DD-PBE0": 0.67, "HISS": 0.76, "HSE06, relaxed": 0.66}, "least": {"r²SCAN": -5.74, "HSE06": -5.94, "DD-PBE0": -6.43, "HISS": -6.9, "HSE06, relaxed": -5.95}, "most": {"r²SCAN": -3.44, "HSE06": -3.38, "DD-PBE0": -3.82, "HISS": -3.96, "HSE06, relaxed": -3.43}}}